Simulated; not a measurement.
{"formula": "ScHf3C2Se2", "space_group": "P3m1", "property": "electric field gradients and quadrupole couplings", "method": {"name": "r²SCAN", "program": "dft", "known_error": "In our tests on 74 crystals, 83 quadrupole couplings of various elements lay typically 10% from the measured ones, and within 25% four times in five, though small ones can be far off."}, "notes": ["The gradients are for atoms at rest. Vzz is the tensor's principal value of largest size. A coupling is the size of eQVzz/h, for the isotope's tabulated quadrupole moment Q (Stone, IAEA, INDC(NDS)-0833, 2021). A site's number counts its element's sites in the structure's order.", "Spin–orbit coupling is left out, which can move the gradients at and beside Hf. In our tests it moved some heavy elements' by next to nothing, and Bi's in Bi₂Se₃ by over half."], "values": {"sites": {"Sc": {"Vzz_1e21_V_per_m2": 0.53, "asymmetry": 0.0, "Vzz_axis": "along c", "isotope": "45Sc", "quadrupole_coupling_size_MHz": 2.8, "highest_NQR_line_MHz": 0.601}, "Hf1": {"Vzz_1e21_V_per_m2": 1.91, "asymmetry": 0.0, "isotope": "177Hf", "quadrupole_coupling_size_MHz": 155, "highest_NQR_line_MHz": 33.3}, "Hf2": {"Vzz_1e21_V_per_m2": 4.94, "asymmetry": 0.0, "isotope": "177Hf", "quadrupole_coupling_size_MHz": 402, "highest_NQR_line_MHz": 86.2}, "Hf3": {"Vzz_1e21_V_per_m2": 7.72, "asymmetry": 0.0, "isotope": "177Hf", "quadrupole_coupling_size_MHz": 629, "highest_NQR_line_MHz": 135}, "C1": {"Vzz_1e21_V_per_m2": 0.24, "asymmetry": 0.0}, "C2": {"Vzz_1e21_V_per_m2": 0.46, "asymmetry": 0.0}, "Se1": {"Vzz_1e21_V_per_m2": 8.58, "asymmetry": 0.0}, "Se2": {"Vzz_1e21_V_per_m2": 7.94, "asymmetry": 0.0}}}, "structure": {"cell": {"a": 3.443, "c": 12.429}, "sites": [["Sc", "1a", 0, 0, 0], ["Hf", "1a", 0, 0, 0.3066], ["Hf", "1b", "1/3", "2/3", 0.4966], ["Hf", "1b", "1/3", "2/3", 0.8079], ["C", "1c", "2/3", "1/3", 0.402], ["C", "1c", "2/3", "1/3", 0.8989], ["Se", "1a", 0, 0, 0.6518], ["Se", "1b", "1/3", "2/3", 0.1548]], "relaxed_in": "r²SCAN", "starting_structure": "a calculated one from the Open Quantum Materials Database"}, "ground_state": {"method": "r²SCAN", "program": "dft", "energy_above_hull_meV_per_atom": 62, "magnetic_order": "none"}, "notes_on_the_results": {"notes": ["At Hf1, Hf2, Hf3, C1, C2, Se1 and Se2, a coarser mesh of k-points may change the gradient by up to a quarter, or by 0.04 × 10²¹ V/m² where it is small."]}, "run_times": {"this_property": ["r²SCAN single point with electric field gradients, 2 runs (8 atoms): 22 s (1,805 k-points) and 44 s (3,888 k-points) on 16 vCPUs (AMD EPYC)."]}}